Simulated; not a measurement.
{"formula": "Mg3Rh2Pd", "space_group": "P4/mmm", "property": "optical response and colour of a metal", "method": {"name": "r²SCAN", "program": "dft", "known_error": "In our tests on 21 metals, its reflectance near 633 nm missed the measured one by 4 percentage points in the median, but by 19 to 28 in copper, TiN and AuAl₂, and in an earlier test by 38 in VN."}, "notes": ["The spectrum is that of independent particles, without local fields or spin–orbit coupling. The free electrons' damping isn't calculated, but taken as 0.1 eV. The transitions between bands are smeared by 0.1 eV, and their lifetimes, which would smooth peaks and dips, are left out.", "A reflectance is a flat surface's at normal incidence, and the colour is that of its mirror reflection in daylight. They and ε are means over polarisations. The film is free-standing and has that mean ε, and the sunlight is AM1.5G. The sphere is far smaller than the wavelength, and a value for a range is a mean over photon energy.", "The lowest plasmon is taken as the first energy at which ε₁ rises through zero with an ε₂ under 2, or under 5 if that zero is sharp. The strongest peak of energy loss can lie far higher. Over 8 eV ε₁ often grazes zero, so the plasmon can be many eV wide, and another zero could have counted. Its energy hasn't been tested against measurement."], "structure": {"cell": {"a": 3.113, "c": 9.3}, "sites": [["Mg", "1a", 0, 0, 0], ["Mg", "2g", 0, 0, 0.3262], ["Rh", "2h", 0.5, 0.5, 0.1656], ["Pd", "1d", 0.5, 0.5, 0.5]], "relaxed_in": "r²SCAN", "starting_structure": "a calculated one from the Alexandria database"}, "values": {"unscreened_plasma_energy_of_free_electrons_eV": 5.7, "least_unscreened_plasma_energy_over_polarisations_eV": 5.3, "polarisation_of_plasmon_and_onset": "across c", "lowest_plasmon_eV": 15.01, "interband_onset_eV": null, "reflectance_percent": {"450 nm": 53, "550 nm": 62, "633 nm": 63, "650 nm": 62}, "permittivity_at_633_nm": {"ε1": -8.4, "ε2": 16}, "interband_ε2": {"0.5 eV": 62, "0.75 eV": 29, "1 eV": 22, "1.25 eV": 21, "1.5 eV": 20, "2 eV": 15, "3 eV": 8.2, "5 eV": 4.9}, "plasmonic_quality_−ε1/ε2_at_633_nm": 0.51, "colour_CIELAB": {"L*": 82, "a*": -1, "b*": 7, "C*": 7}, "sunlight_absorbed_by_an_opaque_piece_percent": 34, "daylight_through_a_10_nm_film_percent": 31, "width_of_hyperbolic_range_eV": 0.0, "absorption_of_a_small_sphere_in_water_um2_per_um3": {"400 to 700 nm": 24, "700 to 1350 nm": 5.6}, "mean_interband_ε2_from_800_to_2500_nm": 27}, "ground_state": {"method": "r²SCAN", "program": "dft", "energy_above_hull_meV_per_atom": 1, "magnetic_order": "none"}, "notes_on_the_results": {"notes": ["The free electrons' plasma energy is 5.70 eV (5.9 across c and 5.3 along c). The plasmon is given for light polarised across c, where the crystal conducts best. That polarisation's ε₁ first rises through zero at 6.82 eV, but with an ε₂ of 2.2 that is too damped to count as a plasmon. With such a loss a zero counts only if its width is under a fifth of its energy, and this one's width is 3.10 eV. The lowest zero that is sharp, or has little loss, is the plasmon at 15.01 eV.", "For light polarised across c, the ε₂ of the transitions between bands is already over 1 at 0.3 eV, the lowest energy that is looked at, so no onset is given. A clear window, in which it stays under 1 just above the plasmon, is looked for only where the plasmon lies under 5 eV.", "The absorption of a small sphere of it in water has no strong, clear peak between 0.5 and 5 eV, but rises to 93 μm² per μm³ by 5 eV. The sphere's plasmon needs ε₁ near −3.5 and a small ε₂.", "From 6.72 eV to 6.81 eV, ε₁ is negative for one polarisation and positive for another. But to count as hyperbolic it has to be larger in size than ε₂ in both, and no such range is 0.05 eV wide. Within that stretch it comes nearest at 6.76 eV, where ε is −0.08 + 2.2i across c and 0.07 + 2.1i along c."]}, "run_times": {"this_property": ["r²SCAN single point with independent-particle optics (6 atoms, 726 k-points, 363-point k-mesh for the optics, 86 bands, k·p interpolation between the k-points): 41 s on 4 vCPUs (AMD EPYC)."]}}